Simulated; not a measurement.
{"formula": "Ca2Au5Si2", "space_group": "P4/mmm", "property": "optical response and colour of a metal", "method": {"name": "r²SCAN", "program": "dft", "known_error": "In our tests on 21 metals, its reflectance near 633 nm missed the measured one by 4 percentage points in the median, but by 19 to 28 in copper, TiN and AuAl₂, and in an earlier test by 38 in VN."}, "notes": ["The spectrum is that of independent particles, without local fields or spin–orbit coupling. The free electrons' damping isn't calculated, but taken as 0.1 eV. The transitions between bands are smeared by 0.1 eV, and their lifetimes, which would smooth peaks and dips, are left out.", "A reflectance is a flat surface's at normal incidence, and the colour is that of its mirror reflection in daylight. They and ε are means over polarisations. The film is free-standing and has that mean ε, and the sunlight is AM1.5G. The sphere is far smaller than the wavelength, and a value for a range is a mean over photon energy.", "r²SCAN puts the filled d bands of Au too high, so any transitions from them begin too low, in a true metal by some tenths of an eV.", "The lowest plasmon is taken as the first energy at which ε₁ rises through zero with an ε₂ under 2, or under 5 if that zero is sharp. The strongest peak of energy loss can lie far higher. Over 8 eV ε₁ often grazes zero, so the plasmon can be many eV wide, and another zero could have counted. Its energy hasn't been tested against measurement."], "values": {"unscreened_plasma_energy_of_free_electrons_eV": 5.48, "least_unscreened_plasma_energy_over_polarisations_eV": 5.09, "polarisation_of_plasmon_and_onset": "across c", "lowest_plasmon_eV": 12.53, "interband_onset_eV": null, "reflectance_percent": {"450 nm": 59, "550 nm": 60, "633 nm": 60, "650 nm": 60}, "permittivity_at_633_nm": {"ε1": -6.4, "ε2": 17}, "interband_ε2": {"0.5 eV": 49, "0.75 eV": 35, "1 eV": 30, "1.25 eV": 30, "1.5 eV": 23, "2 eV": 17, "3 eV": 10, "5 eV": 5.1}, "plasmonic_quality_−ε1/ε2_at_633_nm": 0.38, "colour_CIELAB": {"L*": 82, "a*": 0, "b*": 0, "C*": 1}, "sunlight_absorbed_by_an_opaque_piece_percent": 34, "daylight_through_a_10_nm_film_percent": 26, "width_of_hyperbolic_range_eV": 0.0, "absorption_of_a_small_sphere_in_water_um2_per_um3": {"400 to 700 nm": 18, "700 to 1350 nm": 4.9}, "mean_interband_ε2_from_800_to_2500_nm": 32}, "structure": {"cell": {"a": 4.437, "c": 8.843}, "sites": [["Ca", "1a", 0, 0, 0], ["Ca", "1b", 0, 0, 0.5], ["Au", "1c", 0.5, 0.5, 0], ["Au", "4i", 0, 0.5, 0.2372], ["Si", "2h", 0.5, 0.5, 0.3645]], "relaxed_in": "r²SCAN", "starting_structure": "a calculated one from the Alexandria database"}, "ground_state": {"method": "r²SCAN", "program": "dft", "energy_above_hull_meV_per_atom": 55, "magnetic_order": "none"}, "notes_on_the_results": {"notes": ["The free electrons' plasma energy is 5.48 eV (5.7 across c and 5.1 along c). The plasmon is given for light polarised across c, where the crystal conducts best. That polarisation's ε₁ first rises through zero at 7.89 eV, but with an ε₂ of 3.1 that is too damped to count as a plasmon. With such a loss a zero counts only if its width is under a fifth of its energy, and this one's width is 4.09 eV. The lowest zero that is sharp, or has little loss, is the plasmon at 12.53 eV.", "For light polarised across c, the ε₂ of the transitions between bands is already over 1 at 0.3 eV, the lowest energy that is looked at, so no onset is given. A clear window, in which it stays under 1 just above the plasmon, is looked for only where the plasmon lies under 5 eV.", "At 633 nm, depending on the polarisation, it reflects 57% across c and 64% along c, a contrast of 7 points.", "The absorption of a small sphere of it in water has no strong, clear peak between 0.5 and 5 eV, but rises to 75 μm² per μm³ by 5 eV. The sphere's plasmon needs ε₁ near −3.5 and a small ε₂.", "From 5.11 eV to 6.34 eV, ε₁ is negative for one polarisation and positive for another, and that is the widest of several such stretches. But to count as hyperbolic it has to be larger in size than ε₂ in both, and no such range is 0.05 eV wide. Within that stretch it comes nearest at 5.74 eV, where ε is −0.59 + 4.7i across c and 0.54 + 4.3i along c."]}, "run_times": {"this_property": ["r²SCAN single point with independent-particle optics (9 atoms, 384 k-points, 192-point k-mesh for the optics, 125 bands, k·p interpolation between the k-points): 71 s on 4 vCPUs (AMD EPYC)."]}}